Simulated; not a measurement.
{"formula": "Rb3Sc3HfS8", "space_group": "R-3m", "property": "orbital make-up of the electronic states", "method": {"name": "r²SCAN+rVV10, with Löwdin's projections of the states", "program": "our DFT code", "known_error": "In our tests on 61 crystals, our DFT code and VASP agreed within 0.05 eV on a centre and 1 point on a share nine times in ten, but another choice of orbitals often changes a share by 10 to 60% of itself, and typically moves a centre by 0.1 eV, or by 0.3 for an early metal's d and 0.7 for a metal's p."}, "notes": ["Our DFT code projects the states on free atoms' orbitals, made orthogonal by Löwdin's method, and our own script averages over energy, so counts and shares are approximate.", "A shell's centre is the mean energy of the middle 80% of its filled states, over all its element's atoms, and its marks are the means around their 10% and 90% points. Its count includes its share of the bonds, so a formally empty shell has one too.", "Energies are from the valence-band top, and states are counted down to −17 eV. A shell may have gaps between its marks, so its centre is a mean and needn't be a level. Weight in a distant band can pull a mark far out, and the centre too.", "The shares of the highest filled and the lowest empty state are means over any states that are degenerate with them. Those within 0.3 eV can differ, since a flatter band nearby can outweigh that state.", "The rest of the states lies in shells that aren't named, such as most elements' outer s, or in no orbital, as between the atoms. Most metals' empty p shells aren't projected on, so their neighbours' counts and shares take in part of that weight.", "The d shell of Sc is wide enough to take in part of the neighbours' states, so its weight in the filled states can be too high.", "These states are calculated without spin–orbit coupling, which would split Hf 5d and Rb 4p.", "The remaining notes are on the crystal's structure and ground state.", "The gap in r²SCAN+rVV10 is typically 20 to 30% too narrow, by our tests."], "structure": {"cell": {"a": 7.517, "c": 23.106}, "sites": [["Rb", "9d", 0.5, 0, 0.5], ["Sc", "9e", 0.5, 0, 0], ["Hf", "3a", 0, 0, 0], ["S", "6c", 0, 0, 0.2725], ["S", "18h", 0.1646, 0.8354, 0.061]], "relaxed_in": "r²SCAN+rVV10", "starting_structure": "a calculated one from the Alexandria database"}, "values": {"filled_shells": {"Rb 4p": {"electrons_per_atom": 6.0, "centre_eV": -10.57, "lower_mark_eV": -11.3, "upper_mark_eV": -10.3}, "Sc 3d": {"electrons_per_atom": 1.6, "centre_eV": null, "lower_mark_eV": null, "upper_mark_eV": -1.2}, "Hf 5d": {"electrons_per_atom": 2.6, "centre_eV": null, "lower_mark_eV": null, "upper_mark_eV": -1.8}, "S 3p": {"electrons_per_atom": 4.9, "centre_eV": -1.98, "lower_mark_eV": -3.3, "upper_mark_eV": -0.7}}, "shares_within_0.3_eV_of_the_valence_band_top_percent": {"S 3p": 95, "Sc 3d": 3, "Hf 5d": 1, "the rest": 2}, "shares_within_0.3_eV_of_the_conduction_band_bottom_percent": {"Sc 3d": 52, "Hf 5d": 25, "S 3p": 10, "the rest": 13}, "shares_of_the_highest_filled_state_percent": {"S 3p": 99, "the rest": 1}, "shares_of_the_lowest_empty_state_percent": {"Sc 3d": 50, "Hf 5d": 27, "S 3p": 8, "the rest": 15}}, "ground_state": {"method": "r²SCAN+rVV10", "program": "our DFT code", "energy_above_hull_meV_per_atom": 2, "magnetic_order": "none"}, "notes_on_the_results": {"notes": ["Part of Sc 3d lies far down, among the s bands, which pull its lower mark down to −9.0 eV, and can pull its centre too, which comes out at −2.52 eV, so neither is given as a value.", "Part of Hf 5d lies far down, among the s bands, which pull its lower mark down to −11.6 eV, and can pull its centre too, which comes out at −3.54 eV, so neither is given as a value.", "The highest energy at which Rb 4p holds most of the states is −10.10 eV, and the next band begins 5.90 eV above that."]}, "run_times": {"this_property": ["Our DFT code, r²SCAN+rVV10 single point with density of states (15 atoms, 4×4×4 k-mesh, 9×9×9 k-mesh for the density of states): 26 s on 16 vCPUs (AMD EPYC)."]}}